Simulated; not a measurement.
{"formula": "LaCoPN", "space_group": "P4/nmm", "property": "relaxed structure and formation energy", "method": {"name": "r²SCAN", "program": "dft", "known_error": "On magnetic metals in our tests, it missed measured formation enthalpies by 0.08 eV per atom and volumes by 2% on average. Its competing phases and elements may have used one too. Put on one zero, their energies agreed within 0.13 meV per atom in nine of ten, but about one magnetic run in fifty ended in another state."}, "notes": ["A learned potential took the relaxation's first steps, and DFT finished it. No distortion of lower symmetry was looked for, except any that an order of spins or orbitals brings, so the crystal may be unstable against one.", "The hull is built from a list of measured and predicted phases of these elements, in the same method. Most of those were relaxed by a learned potential and then loosely by DFT, which in a few left the potential's cell as it was.", "In our tests the cohesive energies of 22 transition metals missed by 0.4 eV per atom on average, and a compound carries its elements' errors in proportion.", "The states at the Fermi level are averaged over about 0.1 eV.", "Our list of phases has no other structure of this formula, so none was compared.", "r²SCAN can give a metal moments that are too large, or that the real one lacks, and can choose the wrong order."], "caution": "Some of these results are doubtful; see the notes after them.", "structure": {"origin_choice": 2, "cell": {"a": 3.798, "c": 8.029}, "sites": [["La", "2c", 0.25, 0.25, 0.3295], ["Co", "2a", 0.75, 0.25, 0], ["P", "2c", 0.25, 0.25, 0.8581], ["N", "2c", 0.25, 0.25, 0.6432]], "relaxed_in": "r²SCAN", "before_relaxation": {"source": "a guess, made by putting other elements into another crystal's structure, and relaxing or resizing it with learned potentials", "space_group": "P4/nmm", "origin_choice": 2, "cell": {"a": 3.789, "c": 8.087}, "sites": [["La", "2c", 0.25, 0.25, 0.3291], ["Co", "2a", 0.75, 0.25, 0], ["P", "2c", 0.25, 0.25, 0.8569], ["N", "2c", 0.25, 0.25, 0.6442]]}}, "values": {"formation_energy_eV_per_atom": -1.27, "energy_above_hull_meV_per_atom": 0, "cohesive_energy_eV_per_atom": 5.48, "band_gap_eV": 0.0, "states_at_fermi_level_per_eV_per_atom": 0.38, "unenhanced_sommerfeld_coefficient_mJ_per_K2_per_mol_of_atoms": 0.89, "density_g_per_cm3": 6.96, "volume_Å3_per_atom": 14.48, "magnetic_order": "ferromagnetic", "kind_of_order_is_decided_in_this_method": false, "net_moment_μB_per_formula_unit": 0.56, "dimensions_of_bonding": 3, "is_polar": false, "nearest_neighbours_Å": {"P–N": 1.73, "Co–P": 2.21, "La–N": 2.52}, "neighbours": {"La": "5 N (1 at 2.52 and 4 at 2.69 Å), 4 P at 3.08 Å, 4 Co at 3.26 Å and 8 La (4 at 3.80 and 4 at 3.84 Å) [1 more P at 3.78 Å]", "Co": "4 P at 2.21 Å, 4 Co at 2.69 Å and 4 La at 3.26 Å [CoP₄ tetrahedron, angles 105 to 118°]", "P": "1 N at 1.73 Å, 4 Co at 2.21 Å and 4 La at 3.08 Å", "N": "1 P at 1.73 Å and 5 La (1 at 2.52 and 4 at 2.69 Å)"}, "lowest_mixture_of_other_formulas": [{"formula": "LaP", "space_group": "Fm-3m", "share_of_atoms": 0.316, "formation_energy_eV_per_atom": -1.823, "structure_is_from": "the Materials Project"}, {"formula": "La2P3N7", "space_group": "C2/c", "share_of_atoms": 0.316, "formation_energy_eV_per_atom": -1.26, "structure_is_by_analogy": true}, {"formula": "Co", "share_of_atoms": 0.25}, {"formula": "La3PN5", "space_group": "I4/mcm", "share_of_atoms": 0.118, "formation_energy_eV_per_atom": -1.391, "structure_is_from": "OQMD"}], "energy_above_that_mixture_meV_per_atom": -132}, "notes_on_the_results": {"notes": ["Through its 5 N, La shares edges with 8 La, and corners with 4 La (La–N–La 171°). That count leaves out Co and P.", "The formation energy is relative to double hcp La, ferromagnetic fcc Co (lower in r²SCAN than its usual form), black P (measured enthalpies usually start from red P or else from white P, which lies higher) and N₂ molecules.", "The relaxed crystal is itself among the listed phases, one built by analogy with a form of LaNiPN.", "The magnetic order is undecided, since the lowest states are too close to rank with confidence."]}, "run_times": {"relaxation_and_ground_state": ["The learned potential PET-OMat, first guess at the structure, which DFT may not use (8 atoms): 10 s on 4 vCPUs (AMD EPYC).", "r²SCAN single point, 7 runs (8 atoms): from 8 s (384 k-points, light settings) to 25 s (800 k-points, spin-polarised) on 4 vCPUs (AMD EPYC), summing to 2.0 min.", "r²SCAN single point, 11 runs (spin-polarised): from 9 s (16 atoms, 256 k-points, light settings) to 53 s (32 atoms, 200 k-points) on 16 vCPUs (AMD EPYC), summing to 3.6 min.", "r²SCAN relaxation, 3 runs (spin-polarised): from 13 s (8 atoms, 384 k-points, 6 steps) to 35 s (32 atoms, 100 k-points, 6 steps) on 16 vCPUs (AMD EPYC), summing to 76 s.", "r²SCAN single point (8 atoms, 384 k-points, spin-polarised, light settings): 50 s on 4 vCPUs (AMD EPYC).", "r²SCAN single point with band energies (8 atoms, 800 k-points, bands at 175 k-points, spin-polarised): 21 s on 16 vCPUs (AMD EPYC).", "Together these used 95 vCPU-minutes."]}}